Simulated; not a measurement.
{"formula": "Cr2AlB2", "space_group": "Cmmm", "property": "surface energy and work function", "of": {"face": "(0 1 0)", "termination": "half a plane of Al, with Cr at 1.63 Å beneath it as cut"}, "method": {"name": "r²SCAN on a slab", "program": "dft"}, "notes": ["The cut leaves half of one plane on each side, and a face that ends in a whole plane can have very different values.", "The cut breaks 46.8 Cr–Al (2.63 Å), 11.7 Al–Al (2.93 Å) and 11.7 Al–B (2.26 Å) bonds per nm², for the two new faces together.", "The slab is bare and stoichiometric. A learned potential (PET-OMat) chose its cut and starting positions, from which r²SCAN relaxed it.", "The remaining notes are on the crystal's structure and ground state.", "r²SCAN can give a metal moments that are too large, or that the real one lacks, and can choose the wrong order."], "caution": "Some of these results are doubtful; see the notes after them.", "values": {"surface_energy_J_per_m2": null, "work_function_eV": null}, "structure": {"cell": {"a": 2.917, "b": 10.998, "c": 2.928}, "sites": [["Cr", "4i", 0, 0.1478, 0], ["Al", "2c", 0.5, 0, 0.5], ["B", "4j", 0, 0.2945, 0.5]], "relaxed_in": "r²SCAN", "starting_structure": "a calculated one from the Materials Project", "slab": {"atoms": 40, "thickness_A": 11.0, "surface_cell": {"a": 5.83, "b": 5.86, "gamma": 90.0}}}, "ground_state": {"method": "r²SCAN", "program": "dft", "energy_above_hull_meV_per_atom": 0, "magnetic_order": "antiferromagnetic"}, "notes_on_the_results": {"notes": ["The slab, or the cell that it's set against, may not have kept the crystal's state of spins and orbitals. So its figures are unreliable, and none is given as a value."], "on_the_method": {"known_error": "None applies, since it gives no value."}}, "run_times": {"this_property": ["The learned potential PET-OMat, first guess at the structure, which DFT may not use (10 atoms): 8 s on 4 vCPUs (AMD EPYC).", "The learned potential PET-OMat, screening and relaxations of candidate slabs, 4 runs: from 37 s (at most 96 atoms, 1 face) to 2.2 min (at most 96 atoms, 12 faces) on 16 vCPUs (AMD EPYC), summing to 4.7 min.", "r²SCAN relaxation in a fixed cell, 5 runs (spin-polarised, cell with vacuum): from 35 s (20 atoms, 81 k-points, 5 steps) to 3.3 min (80 atoms, 28 k-points, 7 steps) on 16 vCPUs, summing to 8.8 min.", "r²SCAN single point, 10 runs (spin-polarised): from 24 s (10 atoms, 2,352 k-points) to 4.4 min (80 atoms, 50 k-points, cell with vacuum) on 16 vCPUs (Intel Xeon), summing to 15 min.", "Together these used 7.6 vCPU-hours.", "These runs were for 5 cuts of its faces together."]}}